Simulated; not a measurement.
{"formula": "Ti3CuIn", "space_group": "C2/m", "property": "magnetic ground state among collinear orders", "method": {"name": "r²SCAN", "program": "dft", "known_error": "On metals with no moment on V to Ni or in an f shell in our tests, it told rightly whether a magnet has a net moment or is an antiferromagnet in 4 of 7, gave moments to 7 of 18 that have no magnetic order, and made weak magnets' moments several times too large. Its competing phases and elements may have used any of our builds. Put on one zero, their energies agreed within 0.13 meV per atom in nine of ten, but about one magnetic run in fifty ended in another state."}, "notes": ["The moments are spins alone, and a site's is that within a sphere whose radius is about 0.4 of its atom's shortest bond.", "A label such as Ti1 counts that element's sites, in the structure's order.", "r²SCAN can give a metal moments that are too large, or that the real one lacks, and can choose the wrong order."], "caution": "Some of these results are doubtful; see the notes after them.", "structure": {"cell": {"a": 13.722, "b": 4.279, "c": 5.779, "beta": 88.45}, "sites": [["Ti", "4i", 0.0081, 0, 0.2364], ["Ti", "4i", 0.2012, 0, 0.7968], ["Ti", "4i", 0.3931, 0, -0.0077], ["Cu", "4i", 0.1984, 0, 0.2706], ["In", "4i", 0.3823, 0, 0.4868]], "relaxed_in": "r²SCAN", "starting_structure": "a calculated one from the Alexandria database"}, "values": {"magnetic_order": "antiferromagnetic", "kind_of_order_is_decided_in_this_method": true, "net_moment_μB_per_formula_unit": 0.0, "site_moments_μB": {"Ti1": [0.83, -0.83], "Ti2": [0.53, -0.53], "Ti3": [0.89, -0.89], "Cu": [0.06, -0.06]}, "list_of_orders": [{"order": "the ground state's order (spins opposed in all of the Ti1–Ti1 pairs at 2.75 Å, none of the Ti1–Ti3 pairs at 2.84 Å, all of the Ti1–Ti2 pairs at 2.88 Å, none of the Ti2–Ti3 pairs at 2.89 Å and none of the Ti1–Ti1 pairs at 3.05 Å)", "energy_meV_per_magnetic_atom": -42}, {"order": "spins opposed in none of the Ti1–Ti3 pairs at 2.84 Å and all of the Ti2–Ti3 pairs at 2.89 Å (0.2 to 0.9 μB on only 2/3 of the Ti)", "energy_meV_per_magnetic_atom": -9.0}, {"order": "spins opposed in all of the Ti1–Ti1 pairs at 2.75 Å, none of the Ti1–Ti3 pairs at 2.84 Å and all of the Ti1–Ti1 pairs at 3.05 Å (0.5 to 0.9 μB on only 2/3 of the Ti)", "energy_meV_per_magnetic_atom": -0.5}, {"order": "parallel spins", "energy_meV_per_magnetic_atom": 0}]}, "ground_state": {"method": "r²SCAN", "program": "dft", "energy_above_hull_meV_per_atom": 49}, "notes_on_the_results": {"notes": ["By their coarse meshes of k-points, the list's energies can be several meV off.", "Spins are opposed in all of the Ti1–Ti1 pairs at 2.75 Å and in none of the Ti2–Ti3 pairs at 2.77 Å.", "This is the lowest state found from 50 collinear starts. The list's distances and energies, per Ti, are from rougher runs with fewer k-points, on one structure close to the final one. With the two compared states relaxed and with the full k-points, this state lies 40 meV per Ti below the state that parallel spins led to. Some spins of a parallel start turned over by themselves, so there is no relaxed parallel state to compare with. The list leaves out further states, from +5.5 up."]}}